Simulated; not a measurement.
{"formula": "Y2Co17", "space_group": "R-3m", "property": "electric field gradients and quadrupole couplings", "method": {"name": "r²SCAN", "program": "dft", "known_error": "In our tests on 74 crystals, none a known magnet or with a U, 83 quadrupole couplings lay typically 10% from the measured ones, but small ones can be far off, and in four salts with nearly degenerate d orbitals Fe's Mössbauer splittings were mostly 1.6 to 3 times too large."}, "notes": ["The gradients are for atoms at rest. Vzz is the tensor's principal value of largest size. A coupling is the size of eQVzz/h, for the isotope's tabulated quadrupole moment Q (Stone, IAEA, INDC(NDS)-0833, 2021). A site's number counts its element's sites in the structure's order.", "The gradients are those of the magnetic state, whose order, uneven filling of the orbitals or slight distortion can give a site a gradient or an asymmetry that the structure's symmetry forbids. Where it makes a site's atoms differ, the largest is given. An NQR line leaves out the hyperfine field of that order, which would split it.", "The remaining notes are on the crystal's structure and ground state.", "r²SCAN can give a metal moments that are too large, or that the real one lacks, and can choose the wrong order."], "caution": "Some of these results are doubtful; see the notes after them.", "values": {"sites": {"Y": {"Vzz_1e21_V_per_m2": 3.87, "asymmetry": 0.0}, "Co1": {"Vzz_1e21_V_per_m2": 6.17, "asymmetry": 0.0, "Vzz_axis": "along c (towards a neighbouring Co)", "isotope": "59Co", "quadrupole_coupling_size_MHz": 62.6, "highest_NQR_line_MHz": 13.4}, "Co2": {"Vzz_1e21_V_per_m2": 7.3, "asymmetry": 0.65, "Vzz_axis": "at 70° to its shortest bond (to Co)", "isotope": "59Co", "quadrupole_coupling_size_MHz": 74.2, "highest_NQR_line_MHz": 15.2}, "Co3": {"Vzz_1e21_V_per_m2": -2.49, "asymmetry": 0.71, "Vzz_axis": "at 21° to its shortest bond (to Co)", "isotope": "59Co", "quadrupole_coupling_size_MHz": 25.3, "highest_NQR_line_MHz": 5.13}, "Co4": {"Vzz_1e21_V_per_m2": -5.65, "asymmetry": 0.88, "Vzz_axis": "at right angles to c", "isotope": "59Co", "quadrupole_coupling_size_MHz": 57.4, "highest_NQR_line_MHz": 11.3}}}, "structure": {"cell": {"a": 8.266, "c": 12.099}, "sites": [["Y", "6c", 0, 0, 0.3437], ["Co", "6c", 0, 0, 0.0943], ["Co", "9d", 0.5, 0, 0.5], ["Co", "18f", 0.2904, 0, 0], ["Co", "18h", 0.1653, 0.8347, 0.1774]], "relaxed_in": "r²SCAN", "starting_structure": "a calculated one from the Materials Project"}, "ground_state": {"method": "r²SCAN", "program": "dft", "energy_above_hull_meV_per_atom": 0, "magnetic_order": "ferromagnetic"}, "notes_on_the_results": {"notes": ["By Löwdin's projections, Co1's d orbitals hold 7.76 electrons, and dxy + dx²−y² − (dxz + dyz)/2 − dz² is +0.14, with z along the axis of Vzz; Co2's d orbitals hold 7.76 electrons, and dxy + dx²−y² − (dxz + dyz)/2 − dz² is +0.11, with z along the axis of Vzz; Co4's d orbitals hold 7.75 electrons, and dxy + dx²−y² − (dxz + dyz)/2 − dz² is −0.03, with z along the axis of Vzz. These counts move charge from anions to cations, so they compare only between sites with like neighbours, and to about 0.03 electron. A positive imbalance makes Vzz more positive, but uneven p orbitals, which aren't counted, often outweigh it.", "At Y, a coarser mesh of k-points may change the gradient by up to a quarter, or by 0.04 × 10²¹ V/m² where it is small.", "Where the asymmetry is near 1, Vzz's sign and axis say little."]}, "run_times": {"this_property": ["r²SCAN single point with electric field gradients, 2 runs (19 atoms, spin-polarised): 65 s (400 k-points) and 2.3 min (864 k-points) on 16 vCPUs (AMD EPYC).", "r²SCAN single point (19 atoms, 400 k-points, spin-polarised): 76 s on 16 vCPUs (AMD EPYC).", "Together these used 75 vCPU-minutes."]}}